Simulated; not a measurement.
{"formula": "Ag6ZnAl5", "space_group": "C2/m", "property": "relaxed structure and formation energy", "method": {"name": "r²SCAN", "program": "dft", "known_error": "On alloys and other crystals with few anions or none in our tests, it missed measured formation enthalpies by 0.05 eV per atom and volumes by 1.5% on average. Its competing phases and elements may have used any of our builds. Put on one zero, their energies agreed within 0.13 meV per atom in nine of ten, but about one magnetic run in fifty ended in another state."}, "notes": ["DFT took every step of the relaxation. No distortion of lower symmetry was looked for, except any that an order of spins or orbitals brings, so the crystal may be unstable against one.", "The hull is built from a list of measured and predicted phases of these elements, in the same method. Most of those were relaxed by a learned potential and then loosely by DFT, which in a few left the potential's cell as it was.", "In our tests the cohesive energies of 22 transition metals missed by 0.4 eV per atom on average, and a compound carries its elements' errors in proportion.", "The states at the Fermi level are averaged over about 0.1 eV.", "A label such as Ag1 counts that element's sites, in the structure's order.", "The formation energy is relative to fcc Ag, hcp Zn and fcc Al.", "Our list of phases has no other structure of this formula, so none was compared."], "caution": "Some of these results are doubtful; see the notes after them.", "structure": {"cell": {"a": 14.159, "b": 5.75, "c": 4.902, "beta": 104}, "sites": [["Ag", "4g", 0, 0.2509, 0], ["Ag", "8j", 0.167, 0.2503, 0.7603], ["Zn", "2c", 0, 0, 0.5], ["Al", "2d", 0, 0.5, 0.5], ["Al", "4i", 0.1652, 0, 0.2655], ["Al", "4i", 0.3326, 0, 0.734]], "relaxed_in": "r²SCAN", "before_relaxation": {"source": "a calculated one from the Alexandria database", "space_group": "P-1", "cell": {"a": 4.946, "b": 5.742, "c": 7.978, "alpha": 110.48, "beta": 105.91, "gamma": 90.04}, "sites": [["Ag", "2i", 0.1671, 0.4175, 0.3339], ["Ag", "2i", 0.1668, 0.9165, 0.3337], ["Ag", "2i", 0.5, 0.2508, 0.0003], ["Zn", "1a", 0, 0, 0], ["Al", "1c", 0, 0.5, 0], ["Al", "2i", 0.3339, 0.3338, 0.6679], ["Al", "2i", 0.3336, 0.8342, 0.6675]]}}, "values": {"formation_energy_eV_per_atom": -0.007, "energy_above_hull_meV_per_atom": 38, "cohesive_energy_eV_per_atom": 3.06, "band_gap_eV": 0.0, "states_at_fermi_level_per_eV_per_atom": 0.23, "unenhanced_sommerfeld_coefficient_mJ_per_K2_per_mol_of_atoms": 0.54, "density_g_per_cm3": 7.27, "volume_Å3_per_atom": 16.13, "magnetic_order": "none", "dimensions_of_bonding": 3, "is_polar": false, "nearest_neighbours_Å": {"Ag–Al": 2.78, "Ag–Zn": 2.8}, "neighbours": {"Ag1": "6 Al (2 at 2.79, 2 at 2.81 and 2 at 2.84 Å), 2 Zn at 2.84 Å and 4 Ag (1 at 2.86, 2 at 2.88 and 1 at 2.89 Å) [cuboctahedron]", "Ag2": "7 Al at 2.78 to 2.87 Å, 1 Zn at 2.80 Å and 4 Ag (1 at 2.87, 2 at 2.88 and 1 at 2.89 Å) [anticuboctahedron]", "Zn": "8 Ag (4 at 2.80 and 4 at 2.84 Å) and 4 Al (2 at 2.85 and 2 at 2.88 Å) [cuboctahedron]", "Al1": "8 Ag (4 at 2.80 and 4 at 2.84 Å), 2 Al at 2.87 Å and 2 Zn at 2.88 Å [cuboctahedron]", "Al2": "8 Ag at 2.79 to 2.87 Å, 1 Zn at 2.85 Å and 3 Al (1 at 2.87 and 2 at 2.88 Å) [anticuboctahedron]", "Al3": "8 Ag at 2.78 to 2.86 Å and 4 Al (2 at 2.87 and 2 at 2.88 Å) [anticuboctahedron]"}, "lowest_mixture_of_other_formulas": [{"formula": "AgAl", "space_group": "Pmmn", "share_of_atoms": 0.792, "formation_energy_eV_per_atom": -0.043, "structure_is_from": "Alexandria"}, {"formula": "AgZn2", "space_group": "Fd-3m", "share_of_atoms": 0.125, "formation_energy_eV_per_atom": -0.048, "structure_is_by_analogy": true}, {"formula": "Ag3Al", "space_group": "R3", "share_of_atoms": 0.083, "formation_energy_eV_per_atom": -0.064, "structure_is_from": "the Materials Project"}], "energy_above_that_mixture_meV_per_atom": 38}, "notes_on_the_results": {"notes": ["The crystal's relaxation began in space group P-1 with 12 atoms in the primitive cell, and ended within 0.03 Å of the higher symmetry of space group C2/m.", "Started from a learned potential's guess instead, DFT relaxes the crystal into another form, which isn't clearly lower.", "No lower state came from starting with parallel spins."]}, "run_times": {"relaxation_and_ground_state": ["The learned potential PET-MAD, first guess at the structure, which DFT may not use (12 atoms): 18 s on 4 vCPUs (AMD EPYC).", "r²SCAN single point, 2 runs (12 atoms, 48 k-points, spin-polarised): 11 to 12 s each on 4 vCPUs (AMD EPYC).", "r²SCAN single point, 6 runs (12 atoms, light settings): from 5 s (180 k-points) to 12 s (192 k-points, spin-polarised) on 16 vCPUs (AMD EPYC), summing to 51 s.", "r²SCAN relaxation, 6 runs (12 atoms): from 14 s (84 k-points, 11 steps) to 35 s (480 k-points, 9 steps) on 16 vCPUs, summing to 2.1 min.", "r²SCAN single point with band energies (12 atoms, 240 k-points, bands at 594 k-points): 16 s on 16 vCPUs (AMD EPYC).", "Together these used 54 vCPU-minutes."]}}